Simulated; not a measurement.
{"material": "amorphous SiSnO₄ on Ge", "family": "amorphous insulators on silicon, germanium and other cubic channels", "design": {"channel": "Ge", "host": "Si", "guest": "Sn", "share": 0.5, "nitrogen": 0}, "what": "one periodic stack of amorphous SiSnO₄ and Ge(001), with two interfaces", "formula": "Sn23Ge88O108Si23", "method": "A stack is periodic, with two abrupt interfaces on Ge(001), and has no native oxide, interlayer, hydrogen or fixed charge. The insulator has just enough extra anions to take the electrons of the faces' cut bonds. The insulator was melted and quenched between the faces by the learned potential PET-MAD, with every mass set to 25 u, under restraints that keep the channel whole, its back bonds free of anions, the anions apart and the film unpolarised. Then r²SCAN relaxed it for up to about eight steps at one k-point, with the channel's inner planes held, and lined up the two sides by the potentials at their atoms. The insulator's edges are medians over 6 cells of the glass alone, which PET-MAD quenched and r²SCAN relaxed. They are from PBE0 with 1/ε∞ of exact exchange, in one snapshot of PET-MAD's zero-point and 300 K vibrations. The channel's edges are HSE06's at r²SCAN's lattice, with the valence edge raised as spin–orbit coupling raises r²SCAN's. The code is our DFT code, but for the channel's lattice and spin–orbit shift and the glass's ε∞, which are VASP's.", "check_against_measurements": {"summary": "This method failed its check, against internal photoemission from one group on 12 channels and photoemission from seven groups on silicon. Between channels, a change in the insulator's conduction edge over the channel's valence edge was 0.68 eV off (root mean square), where 0.5 was allowed and predicting no change gives 0.70. A change of insulator was 0.69 eV off for electrons, against 0.64, and 0.87 for holes, against 0.92. Without silica, both were about twice as far off as predicting no change. Against internal photoemission, the conduction edges of insulators other than silica lay 0.5 eV too low on silicon, on average, and 0.5 eV too high on germanium. Barriers for holes were 0.7 eV too high on average, and Al₂O₃'s and HfO₂'s on silicon 0.9 to 2.3 eV too high. Nine of the alloy channels weren't compared, SiGe among them. The channel's gap, which the barrier for electrons subtracts, is unchecked, as are the density, the permittivity and the bonds.", "properties": {}}, "caveats": ["The potential feels no long-range field, and it sets where the ions near the interface end up, and so the interface's dipole. Melting eight pairs again in r²SCAN moved their mean barriers by up to 0.7 eV, and the standard errors leave that out.", "A stack has a gap if r²SCAN gives it over 0.3 eV at its one k-point. The others are averaged in, and the mean is unsound if they are the majority.", "By our own rule, a cell is partly crystallised if its cations' strongest Bragg peak is over half a perfect crystal's. Glassy ones have 0.15 to 0.4 of it, and some lie between.", "The hybrid's gaps of these glasses can miss those of real films by about 2 eV either way. Silica's is 9.9 eV against a measured 8.9 (Afanas'ev and Stesmans, 2000)."], "this_stack": {"electron_barrier_ev": null, "hole_barrier_ev": null, "r2scan_gap_at_one_k_point_ev": 0.16}, "mean_of_all_stacks": {"electron_barrier_ev": null, "hole_barrier_ev": null, "percent_with_a_gap": 30.0}, "partly_crystallised": false, "strongest_bragg_peak_of_the_cations": 0.181, "mean_atom_of_the_channel_faces": {"bonds_to_insulator_anions": 2.062, "bonds_to_insulator_cations": 0.0, "bonds_along_the_face": 0.0, "share_with_under_four_bonds": 0.0}, "largest_force_left_ev_angstrom": 0.165, "quench_ps": 13.8, "structure_from_learned_potential": {"lattice_angstrom": [[11.361, 0.0, 0.0], [0.0, 11.361, 0.0], [0.0, 0.0, 35.362]], "sites_fractional": [["Ge", 0.0003, 0.0075, 0.3908], ["Ge", 0.2075, 0.2048, 0.4056], ["Ge", 0.9883, 0.4899, 0.4009], ["Ge", 0.251, 0.7792, 0.4072], ["Ge", 0.4773, 0.976, 0.4068], ["Ge", 0.775, 0.2862, 0.4021], ["Ge", 0.4821, 0.4969, 0.4029], ["Ge", 0.7982, 0.8008, 0.4036], ["Ge", 0.1238, 0.3667, 0.3634], ["Ge", 0.3692, 0.1205, 0.3652], ["Ge", 0.1299, 0.8753, 0.3579], ["Ge", 0.362, 0.6319, 0.3652], ["Ge", 0.6157, 0.3762, 0.3631], ["Ge", 0.8677, 0.1385, 0.3588], ["Ge", 0.6273, 0.8769, 0.3653], ["Ge", 0.8768, 0.6353, 0.3631], ["Ge", 0.0011, 0.2527, 0.3203], ["Ge", 0.2545, 0.0016, 0.3207], ["Ge", 0.0022, 0.7489, 0.3208], ["Ge", 0.248, 0.4991, 0.3238], ["Ge", 0.4971, 0.2452, 0.3235], ["Ge", 0.745, 0.0023, 0.3223], ["Ge", 0.4996, 0.7488, 0.3243], ["Ge", 0.7475, 0.5032, 0.3236], ["Ge", 0.125, 0.125, 0.2811], ["Ge", 0.375, 0.375, 0.2811], ["Ge", 0.125, 0.625, 0.2811], ["Ge", 0.375, 0.875, 0.2811], ["Ge", 0.625, 0.125, 0.2811], ["Ge", 0.875, 0.375, 0.2811], ["Ge", 0.625, 0.625, 0.2811], ["Ge", 0.875, 0.875, 0.2811], ["Ge", 0.0, 0.0, 0.241], ["Ge", 0.25, 0.25, 0.241], ["Ge", 0.0, 0.5, 0.241], ["Ge", 0.25, 0.75, 0.241], ["Ge", 0.5, 0.0, 0.241], ["Ge", 0.75, 0.25, 0.241], ["Ge", 0.5, 0.5, 0.241], ["Ge", 0.75, 0.75, 0.241], ["Ge", 0.125, 0.375, 0.2008], ["Ge", 0.375, 0.125, 0.2008], ["Ge", 0.125, 0.875, 0.2008], ["Ge", 0.375, 0.625, 0.2008], ["Ge", 0.625, 0.375, 0.2008], ["Ge", 0.875, 0.125, 0.2008], ["Ge", 0.625, 0.875, 0.2008], ["Ge", 0.875, 0.625, 0.2008], ["Ge", 0.0, 0.25, 0.1606], ["Ge", 0.25, 0.0, 0.1606], ["Ge", 0.0, 0.75, 0.1606], ["Ge", 0.25, 0.5, 0.1606], ["Ge", 0.5, 0.25, 0.1606], ["Ge", 0.75, 0.0, 0.1606], ["Ge", 0.5, 0.75, 0.1606], ["Ge", 0.75, 0.5, 0.1606], ["Ge", 0.125, 0.125, 0.1205], ["Ge", 0.375, 0.375, 0.1205], ["Ge", 0.125, 0.625, 0.1205], ["Ge", 0.375, 0.875, 0.1205], ["Ge", 0.625, 0.125, 0.1205], ["Ge", 0.875, 0.375, 0.1205], ["Ge", 0.625, 0.625, 0.1205], ["Ge", 0.875, 0.875, 0.1205], ["Ge", 0.0131, 0.9941, 0.0792], ["Ge", 0.2495, 0.2466, 0.0804], ["Ge", 0.9894, 0.512, 0.0795], ["Ge", 0.2529, 0.7483, 0.0822], ["Ge", 0.4992, 0.004, 0.081], ["Ge", 0.7631, 0.2419, 0.0753], ["Ge", 0.5081, 0.4927, 0.0812], ["Ge", 0.7497, 0.7556, 0.0807], ["Ge", 0.1216, 0.3815, 0.0462], ["Ge", 0.3796, 0.1249, 0.0392], ["Ge", 0.1571, 0.8801, 0.0383], ["Ge", 0.3823, 0.6252, 0.0473], ["Ge", 0.6282, 0.3749, 0.037], ["Ge", 0.9083, 0.094, 0.0273], ["Ge", 0.6348, 0.8917, 0.0423], ["Ge", 0.8677, 0.6425, 0.0365], ["Ge", 0.0383, 0.2512, 0.9995], ["Ge", 0.3139, 0.9709, 0.9915], ["Ge", 0.9942, 0.798, 0.0017], ["Ge", 0.2735, 0.4832, 0.0107], ["Ge", 0.4916, 0.2548, 0.9958], ["Ge", 0.7219, 0.0322, 0.9936], ["Ge", 0.5041, 0.7563, 0.0107], ["Ge", 0.7024, 0.5485, 0.9976], ["O", 0.1648, 0.76, 0.4472], ["Sn", 0.3033, 0.6413, 0.542], ["Sn", 0.993, 0.5787, 0.7942], ["O", 0.9619, 0.122, 0.9266], ["O", 0.9473, 0.0922, 0.7064], ["O", 0.8333, 0.7008, 0.5845], ["O", 0.4989, 0.7156, 0.4788], ["O", 0.2508, 0.3303, 0.6205], ["Sn", 0.1775, 0.4203, 0.7312], ["O", 0.4021, 0.4767, 0.8528], ["O", 0.6438, 0.3077, 0.5077], ["O", 0.3275, 0.0949, 0.7335], ["O", 0.6936, 0.7474, 0.8343], ["O", 0.9701, 0.5643, 0.5166], ["O", 0.2832, 0.0252, 0.9465], ["O", 0.2002, 0.5517, 0.973], ["O", 0.6669, 0.3582, 0.6377], ["O", 0.0918, 0.037, 0.7651], ["O", 0.1605, 0.7294, 0.5292], ["O", 0.7688, 0.515, 0.9555], ["O", 0.2453, 0.3962, 0.7816], ["O", 0.2649, 0.5528, 0.4934], ["Sn", 0.7204, 0.3071, 0.8117], ["O", 0.7436, 0.5224, 0.4926], ["O", 0.2671, 0.3233, 0.6959], ["O", 0.9864, 0.7848, 0.9531], ["O", 0.2747, 0.2341, 0.4483], ["O", 0.3153, 0.1331, 0.6583], ["O", 0.9651, 0.9616, 0.9956], ["Si", 0.2157, 0.519, 0.9278], ["Si", 0.986, 0.9992, 0.7388], ["Si", 0.3584, 0.7065, 0.8825], ["O", 0.4124, 0.8505, 0.9831], ["O", 0.0529, 0.2772, 0.7344], ["O", 0.6224, 0.147, 0.9934], ["O", 0.7373, 0.2238, 0.445], ["Sn", 0.9441, 0.9503, 0.9345], ["Si", 0.2354, 0.2518, 0.6582], ["Sn", 0.6509, 0.6386, 0.4658], ["O", 0.5365, 0.0084, 0.7543], ["O", 0.6221, 0.7854, 0.7656], ["Si", 0.8648, 0.055, 0.8121], ["O", 0.5162, 0.2282, 0.7306], ["O", 0.4891, 0.7078, 0.7076], ["O", 0.8639, 0.5158, 0.8822], ["O", 0.6477, 0.4092, 0.8534], ["O", 0.4836, 0.1368, 0.5108], ["O", 0.2284, 0.8261, 0.7433], ["O", 0.0538, 0.8001, 0.8296], ["O", 0.8948, 0.3147, 0.687], ["O", 0.0031, 0.3299, 0.8917], ["O", 0.63, 0.1635, 0.8293], ["Si", 0.0153, 0.9013, 0.8591], ["Sn", 0.1062, 0.6374, 0.4839], ["O", 0.241, 0.5621, 0.7075], ["O", 0.5473, 0.0205, 0.4486], ["Sn", 0.2746, 0.2183, 0.9353], ["O", 0.6102, 0.5776, 0.4156], ["O", 0.9841, 0.0232, 0.8354], ["O", 0.445, 0.7342, 0.551], ["O", 0.0957, 0.0995, 0.4184], ["O", 0.5625, 0.7494, 0.6364], ["O", 0.3298, 0.8312, 0.901], ["O", 0.1649, 0.6333, 0.7862], ["O", 0.1741, 0.2013, 0.9823], ["O", 0.4534, 0.033, 0.8627], ["O", 0.1852, 0.969, 0.6876], ["Sn", 0.6774, 0.3782, 0.583], ["Si", 0.5723, 0.038, 0.4937], ["O", 0.1383, 0.7407, 0.6763], ["Sn", 0.7753, 0.8218, 0.7887], ["O", 0.7059, 0.0881, 0.5008], ["O", 0.4083, 0.4361, 0.4404], ["O", 0.4033, 0.8248, 0.7902], ["O", 0.7665, 0.7574, 0.4493], ["O", 0.3854, 0.3844, 1.0], ["O", 0.8701, 0.9836, 0.7689], ["O", 0.229, 0.9637, 0.8284], ["O", 0.9043, 0.9108, 0.4161], ["O", 0.4142, 0.9336, 0.6891], ["O", 0.4081, 0.3548, 0.5177], ["Sn", 0.7993, 0.5981, 0.5397], ["Si", 0.4524, 0.1225, 0.7546], ["Si", 0.4919, 0.1501, 0.8396], ["O", 0.5872, 0.3789, 0.7821], ["O", 0.768, 0.9709, 0.9505], ["Si", 0.999, 0.4704, 0.8807], ["O", 0.4954, 0.7066, 0.8686], ["O", 0.0974, 0.9342, 0.8955], ["O", 0.859, 0.1942, 0.8133], ["Si", 0.9997, 0.2189, 0.6937], ["Sn", 0.8873, 0.3704, 0.7405], ["O", 0.5459, 0.9188, 0.5168], ["O", 0.5997, 0.6622, 0.9844], ["Sn", 0.6883, 0.8812, 0.878], ["O", 0.2555, 0.3853, 0.9228], ["Sn", 0.698, 0.6664, 0.6163], ["O", 0.7457, 0.2611, 0.7507], ["O", 0.4611, 0.2636, 0.8662], ["O", 0.89, 0.8764, 0.8836], ["O", 0.0766, 0.4087, 0.5776], ["Sn", 0.4712, 0.8545, 0.7364], ["O", 0.4185, 0.1576, 0.7986], ["O", 0.9547, 0.3201, 0.9644], ["O", 0.7869, 0.2797, 0.9138], ["O", 0.7475, 0.5673, 0.6595], ["O", 0.5218, 0.5324, 0.659], ["O", 0.0696, 0.5348, 0.4397], ["Si", 0.7503, 0.2235, 0.4909], ["Si", 0.5047, 0.3982, 0.8705], ["O", 0.0068, 0.8705, 0.7207], ["O", 0.2832, 0.6876, 0.8427], ["Sn", 0.9868, 0.3842, 0.5296], ["Si", 0.4761, 0.6694, 0.6642], ["Si", 0.5154, 0.2676, 0.5258], ["O", 0.55, 0.2713, 0.5709], ["O", 0.291, 0.5166, 0.5787], ["Si", 0.1426, 0.8458, 0.7068], ["O", 0.0134, 0.4998, 0.7427], ["O", 0.8788, 0.3917, 0.4177], ["Si", 0.5383, 0.7773, 0.5189], ["Si", 0.9246, 0.2579, 0.9229], ["O", 0.2345, 0.1518, 0.8859], ["O", 0.0516, 0.4917, 0.8383], ["O", 0.4415, 0.213, 0.9513], ["O", 0.4504, 0.589, 0.7847], ["O", 0.0882, 0.5417, 0.9085], ["Sn", 0.5289, 0.7132, 0.8126], ["Sn", 0.2175, 0.8056, 0.8001], ["O", 0.6445, 0.5495, 0.5764], ["O", 0.3636, 0.8794, 0.4218], ["Sn", 0.1721, 0.1356, 0.8066], ["O", 0.848, 0.4362, 0.7914], ["O", 0.1214, 0.3503, 0.497], ["O", 0.5483, 0.44, 0.9128], ["Si", 0.2179, 0.6247, 0.6674], ["O", 0.8764, 0.2595, 0.5079], ["Si", 0.1887, 0.4476, 0.6023], ["Sn", 0.2853, 0.3796, 0.4792], ["Si", 0.3132, 0.0325, 0.6911], ["O", 0.6501, 0.4199, 0.7097], ["O", 0.761, 0.9632, 0.8257], ["Sn", 0.2878, 0.987, 0.8839], ["Sn", 0.7244, 0.4414, 0.9068], ["Si", 0.647, 0.4668, 0.6666], ["O", 0.6725, 0.7268, 0.5236], ["O", 0.3415, 0.6718, 0.6493], ["O", 0.8355, 0.4266, 0.5624], ["O", 0.0955, 0.2124, 0.6608], ["O", 0.316, 0.6085, 0.9125], ["O", 0.1529, 0.5371, 0.6374], ["Si", 0.6149, 0.3234, 0.7415], ["O", 0.8895, 0.703, 0.7756], ["Sn", 0.3062, 0.5326, 0.8092]]}, "structure_after_r2scan": {"lattice_angstrom": [[11.361, 0.0, 0.0], [0.0, 11.361, 0.0], [0.0, 0.0, 35.362]], "sites_fractional": [["Ge", 0.9969, 0.0026, 0.3905], ["Ge", 0.2051, 0.2003, 0.4071], ["Ge", 0.9837, 0.4857, 0.3994], ["Ge", 0.2476, 0.7731, 0.4087], ["Ge", 0.4758, 0.9697, 0.4065], ["Ge", 0.7799, 0.2748, 0.4006], ["Ge", 0.4775, 0.4902, 0.4013], ["Ge", 0.7966, 0.794, 0.4032], ["Ge", 0.1254, 0.3644, 0.364], ["Ge", 0.3686, 0.1184, 0.3661], ["Ge", 0.1289, 0.8698, 0.3582], ["Ge", 0.3621, 0.6311, 0.3648], ["Ge", 0.6162, 0.3694, 0.3633], ["Ge", 0.8699, 0.1342, 0.356], ["Ge", 0.626, 0.8741, 0.3649], ["Ge", 0.8746, 0.6316, 0.3617], ["Ge", 0.0034, 0.2531, 0.32], ["Ge", 0.2533, 0.9995, 0.3216], ["Ge", 0.0004, 0.7469, 0.3204], ["Ge", 0.2472, 0.4982, 0.3237], ["Ge", 0.4951, 0.2427, 0.3233], ["Ge", 0.7434, 0.9991, 0.3217], ["Ge", 0.4983, 0.7481, 0.3241], ["Ge", 0.7449, 0.4998, 0.3237], ["Ge", 0.125, 0.125, 0.2811], ["Ge", 0.375, 0.375, 0.2811], ["Ge", 0.125, 0.625, 0.2811], ["Ge", 0.375, 0.875, 0.2811], ["Ge", 0.625, 0.125, 0.2811], ["Ge", 0.875, 0.375, 0.2811], ["Ge", 0.625, 0.625, 0.2811], ["Ge", 0.875, 0.875, 0.2811], ["Ge", 0.0, 0.0, 0.241], ["Ge", 0.25, 0.25, 0.241], ["Ge", 0.0, 0.5, 0.241], ["Ge", 0.25, 0.75, 0.241], ["Ge", 0.5, 0.0, 0.241], ["Ge", 0.75, 0.25, 0.241], ["Ge", 0.5, 0.5, 0.241], ["Ge", 0.75, 0.75, 0.241], ["Ge", 0.125, 0.375, 0.2008], ["Ge", 0.375, 0.125, 0.2008], ["Ge", 0.125, 0.875, 0.2008], ["Ge", 0.375, 0.625, 0.2008], ["Ge", 0.625, 0.375, 0.2008], ["Ge", 0.875, 0.125, 0.2008], ["Ge", 0.625, 0.875, 0.2008], ["Ge", 0.875, 0.625, 0.2008], ["Ge", 0.0, 0.25, 0.1606], ["Ge", 0.25, 0.0, 0.1606], ["Ge", 0.0, 0.75, 0.1606], ["Ge", 0.25, 0.5, 0.1606], ["Ge", 0.5, 0.25, 0.1606], ["Ge", 0.75, 0.0, 0.1606], ["Ge", 0.5, 0.75, 0.1606], ["Ge", 0.75, 0.5, 0.1606], ["Ge", 0.125, 0.125, 0.1205], ["Ge", 0.375, 0.375, 0.1205], ["Ge", 0.125, 0.625, 0.1205], ["Ge", 0.375, 0.875, 0.1205], ["Ge", 0.625, 0.125, 0.1205], ["Ge", 0.875, 0.375, 0.1205], ["Ge", 0.625, 0.625, 0.1205], ["Ge", 0.875, 0.875, 0.1205], ["Ge", 0.0134, 0.9904, 0.0785], ["Ge", 0.2501, 0.2433, 0.08], ["Ge", 0.9923, 0.5073, 0.0787], ["Ge", 0.257, 0.7432, 0.0822], ["Ge", 0.4991, 0.0023, 0.0804], ["Ge", 0.7246, 0.2774, 0.0814], ["Ge", 0.5066, 0.4924, 0.0814], ["Ge", 0.7513, 0.7533, 0.0804], ["Ge", 0.1196, 0.3724, 0.044], ["Ge", 0.3745, 0.1164, 0.0377], ["Ge", 0.1571, 0.8674, 0.0365], ["Ge", 0.3779, 0.6181, 0.0433], ["Ge", 0.6124, 0.3772, 0.03], ["Ge", 0.9164, 0.0728, 0.0209], ["Ge", 0.6322, 0.886, 0.0419], ["Ge", 0.8668, 0.6364, 0.0356], ["Ge", 0.0395, 0.2376, 0.9972], ["Ge", 0.3082, 0.9583, 0.9906], ["Ge", 0.9977, 0.7798, 0.0006], ["Ge", 0.2725, 0.4683, 0.0077], ["Ge", 0.4851, 0.2357, 0.9934], ["Ge", 0.7193, 0.0222, 0.9933], ["Ge", 0.5043, 0.7522, 0.0092], ["Ge", 0.7037, 0.55, 0.9958], ["O", 0.1645, 0.7552, 0.4494], ["Sn", 0.2999, 0.6261, 0.5428], ["Sn", 0.9736, 0.5575, 0.7928], ["O", 0.9503, 0.0999, 0.9253], ["O", 0.9203, 0.0727, 0.7041], ["O", 0.8198, 0.697, 0.588], ["O", 0.4977, 0.717, 0.4778], ["O", 0.2317, 0.3106, 0.6194], ["Sn", 0.1553, 0.4021, 0.7298], ["O", 0.393, 0.4525, 0.8501], ["O", 0.6354, 0.2953, 0.4897], ["O", 0.3019, 0.0767, 0.7325], ["O", 0.6741, 0.7136, 0.8321], ["O", 0.9548, 0.5631, 0.515], ["O", 0.2736, 0.006, 0.9447], ["O", 0.1879, 0.5258, 0.9703], ["O", 0.6436, 0.344, 0.6367], ["O", 0.0619, 0.0195, 0.763], ["O", 0.1526, 0.7076, 0.5316], ["O", 0.7584, 0.5015, 0.9533], ["O", 0.2263, 0.3718, 0.7792], ["O", 0.2734, 0.5538, 0.4906], ["Sn", 0.7008, 0.2806, 0.8101], ["O", 0.7258, 0.5165, 0.497], ["O", 0.2418, 0.303, 0.6946], ["O", 0.9795, 0.7652, 0.9522], ["O", 0.2568, 0.2243, 0.4523], ["O", 0.2911, 0.1128, 0.6573], ["O", 0.9702, 0.946, 0.9925], ["Si", 0.2028, 0.493, 0.9254], ["Si", 0.9572, 0.9792, 0.7368], ["Si", 0.338, 0.6832, 0.8806], ["O", 0.4132, 0.8449, 0.9809], ["O", 0.029, 0.2566, 0.7326], ["O", 0.6241, 0.141, 0.991], ["O", 0.7705, 0.1879, 0.441], ["Sn", 0.9322, 0.9278, 0.933], ["Si", 0.2115, 0.2316, 0.6569], ["Sn", 0.6479, 0.635, 0.467], ["O", 0.5089, 0.989, 0.7538], ["O", 0.5988, 0.7652, 0.7638], ["Si", 0.8394, 0.0255, 0.8107], ["O", 0.4917, 0.2086, 0.7303], ["O", 0.4634, 0.6905, 0.7067], ["O", 0.8493, 0.4926, 0.88], ["O", 0.6352, 0.3791, 0.8531], ["O", 0.4769, 0.1346, 0.5065], ["O", 0.2006, 0.8066, 0.7422], ["O", 0.0312, 0.7702, 0.8281], ["O", 0.8724, 0.297, 0.6851], ["O", 0.9861, 0.3046, 0.8877], ["O", 0.6063, 0.1375, 0.8257], ["Si", 0.9934, 0.8723, 0.8576], ["Sn", 0.104, 0.6239, 0.4841], ["O", 0.2199, 0.5408, 0.7043], ["O", 0.5511, 0.0082, 0.4479], ["Sn", 0.27, 0.1957, 0.9323], ["O", 0.6031, 0.5622, 0.4191], ["O", 0.9598, 0.9921, 0.8332], ["O", 0.4385, 0.7242, 0.5502], ["O", 0.0916, 0.0954, 0.4173], ["O", 0.5429, 0.7367, 0.6367], ["O", 0.3031, 0.8062, 0.899], ["O", 0.1459, 0.6074, 0.7835], ["O", 0.177, 0.1895, 0.9807], ["O", 0.4311, 0.0082, 0.8606], ["O", 0.1605, 0.9497, 0.6865], ["Sn", 0.6734, 0.3769, 0.5841], ["Si", 0.5668, 0.0316, 0.4933], ["O", 0.1153, 0.7218, 0.6746], ["Sn", 0.7525, 0.7939, 0.7873], ["O", 0.7011, 0.0797, 0.5008], ["O", 0.3731, 0.4203, 0.4291], ["O", 0.3793, 0.7982, 0.7887], ["O", 0.7698, 0.7433, 0.4485], ["O", 0.3897, 0.3776, 0.9953], ["O", 0.8422, 0.9587, 0.7668], ["O", 0.2051, 0.9374, 0.8264], ["O", 0.9009, 0.9052, 0.4152], ["O", 0.3892, 0.9145, 0.6885], ["O", 0.4153, 0.359, 0.5112], ["Sn", 0.7895, 0.5987, 0.5419], ["Si", 0.4262, 0.1043, 0.7543], ["Si", 0.4698, 0.1266, 0.8383], ["O", 0.569, 0.3578, 0.7815], ["O", 0.7604, 0.9482, 0.9513], ["Si", 0.984, 0.4459, 0.8783], ["O", 0.4738, 0.6894, 0.8659], ["O", 0.0778, 0.9112, 0.8928], ["O", 0.8358, 0.1647, 0.8114], ["Si", 0.9756, 0.1989, 0.692], ["Sn", 0.8662, 0.3489, 0.7392], ["O", 0.5342, 0.9165, 0.5177], ["O", 0.5991, 0.6602, 0.9818], ["Sn", 0.6722, 0.8425, 0.8783], ["O", 0.2454, 0.361, 0.9188], ["Sn", 0.6841, 0.6589, 0.6192], ["O", 0.7236, 0.2398, 0.7479], ["O", 0.4454, 0.2391, 0.8663], ["O", 0.8714, 0.8469, 0.8832], ["O", 0.066, 0.3892, 0.575], ["Sn", 0.4452, 0.8358, 0.7361], ["O", 0.3918, 0.1388, 0.7981], ["O", 0.9573, 0.3035, 0.9608], ["O", 0.7758, 0.2586, 0.9155], ["O", 0.7256, 0.55, 0.6605], ["O", 0.499, 0.5186, 0.6573], ["O", 0.0659, 0.5423, 0.4362], ["Si", 0.7509, 0.2087, 0.4862], ["Si", 0.4919, 0.3733, 0.87], ["O", 0.9799, 0.8513, 0.718], ["O", 0.2617, 0.6595, 0.8412], ["Sn", 0.9734, 0.3832, 0.528], ["Si", 0.4534, 0.6551, 0.6632], ["Si", 0.5209, 0.2671, 0.5164], ["O", 0.5696, 0.2681, 0.5598], ["O", 0.2824, 0.4924, 0.576], ["Si", 0.1168, 0.8266, 0.7055], ["O", 0.9916, 0.4796, 0.7408], ["O", 0.8734, 0.389, 0.4165], ["Si", 0.5315, 0.7746, 0.5189], ["Si", 0.9154, 0.2364, 0.9215], ["O", 0.2175, 0.1288, 0.8839], ["O", 0.0357, 0.4688, 0.8357], ["O", 0.4366, 0.1932, 0.9486], ["O", 0.4276, 0.5639, 0.7818], ["O", 0.0752, 0.5147, 0.906], ["Sn", 0.5073, 0.686, 0.8102], ["Sn", 0.1958, 0.7781, 0.7989], ["O", 0.6343, 0.5461, 0.5775], ["O", 0.3598, 0.8762, 0.4204], ["Sn", 0.1435, 0.1099, 0.8061], ["O", 0.8301, 0.4097, 0.7906], ["O", 0.1121, 0.3818, 0.4943], ["O", 0.5363, 0.4187, 0.9117], ["Si", 0.1971, 0.6079, 0.6651], ["O", 0.8677, 0.2552, 0.5077], ["Si", 0.1765, 0.4293, 0.6004], ["Sn", 0.2806, 0.379, 0.4771], ["Si", 0.2881, 0.0134, 0.6904], ["O", 0.6212, 0.4004, 0.7086], ["O", 0.738, 0.9324, 0.8251], ["Sn", 0.2671, 0.9631, 0.882], ["Sn", 0.7127, 0.4182, 0.9065], ["Si", 0.6219, 0.4515, 0.6664], ["O", 0.6679, 0.729, 0.5238], ["O", 0.3201, 0.6582, 0.6471], ["O", 0.8286, 0.4256, 0.563], ["O", 0.0713, 0.193, 0.6589], ["O", 0.3029, 0.5829, 0.9103], ["O", 0.1366, 0.5225, 0.6335], ["Si", 0.5922, 0.3026, 0.7405], ["O", 0.8669, 0.677, 0.7728], ["Sn", 0.2874, 0.5049, 0.8083]]}, "definitions": "The barrier for holes is the channel's valence edge less the insulator's, and that for electrons is the insulator's conduction edge less the channel's. By our own rule, the glass's valence edge passes over one filled level for every 20 anions, which in oxides usually puts it 0.2 to 0.7 eV under the highest, and with nitrogen can put it further. Its conduction edge passes over up to as many empty levels that are spread over fewer than ten atoms.", "notes_on_the_results": {"why_null": "Most of this design's stacks have no gap, so charge can cross their interfaces and pin the line-up. The mean barriers are left null, as are those of each stack with no gap."}, "run_times": ["r²SCAN and HSE06 on the channel's crystal in our DFT code (8 atoms): 44 s on 16 vCPUs (Intel Xeon).", "melt, quench and vibrations of the glass with PET-MAD, 6 runs (114 atoms): 2,376 to 2,597 s each on 4 vCPUs (AMD EPYC).", "r²SCAN relaxation of the glass in our DFT code, 6 runs (114 atoms): 171 to 1,532 s each on 16 vCPUs (AMD EPYC, Intel Xeon).", "levels of the glass in our DFT code, once with HSE06 and twice with dielectric-dependent PBE0, 6 runs (114 atoms): 334 to 746 s each on 16 vCPUs (AMD EPYC, Intel Xeon).", "melt and quench of the insulator on the channel with PET-MAD, 10 runs (242 atoms): 698 to 1,727 s each on 16 vCPUs (AMD EPYC, Intel Xeon).", "r²SCAN relaxation of the stack in our DFT code, 10 runs (242 atoms): 333 to 1,221 s each on 16 vCPUs (AMD EPYC, Intel Xeon)."]}